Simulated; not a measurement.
{"formula": "Hg2MoO4", "space_group": "C2/c", "property": "infrared spectrum", "method": {"name": "r²SCAN+rVV10, from the harmonic vibrations at Γ and the Born charges, with the response to a field in r²SCAN", "program": "dft", "known_error": "In our tests of r²SCAN on 200 measured infrared and Raman lines of 41 crystals, half of the frequencies were within 1.6% and nine in ten within 7%, soft ones worst, but no intensity was compared with a measurement."}, "notes": ["By symmetry, the optical modes are 10Ag + 11Bg, seen in Raman spectra alone; and 9Au + 9Bu, seen in infrared spectra alone.", "Only a few kinds of bond are examined in naming a mode's motion, so it may also stretch others.", "The lines are at their harmonic, transverse frequencies. Stability away from Γ wasn't calculated. Intensities are areas, averaged over directions and for a mole of the formula as it's written. A relative one has the largest as 100, and is null where symmetry forbids the line. Brackets give the direction of the field that is absorbed. Only the main shares of the kinetic energy are given.", "The values leave out spin–orbit coupling.", "The remaining notes are on the crystal's structure and ground state.", "The gap in r²SCAN+rVV10 is typically 20 to 30% too narrow, by our tests."], "values": {"infrared_active_lines": 18, "strongest_line_cm-1": 583, "its_intensity_km_per_mol": 3814, "total_intensity_km_per_mol": 8426, "highest_polar_longitudinal_frequency_cm-1": 900, "lines": [{"frequency_cm-1": 47, "symmetry": "Bg", "relative_intensity": null, "raman_active": true, "kinetic_energy": "Hg 93%"}, {"frequency_cm-1": 48, "symmetry": "Bu (⊥ b)", "relative_intensity": 0, "raman_active": false, "kinetic_energy": "Hg 92%"}, {"frequency_cm-1": 53, "symmetry": "Bg", "relative_intensity": null, "raman_active": true, "kinetic_energy": "Hg 97%"}, {"frequency_cm-1": 55, "symmetry": "Ag", "relative_intensity": null, "raman_active": true, "kinetic_energy": "Hg 100%"}, {"frequency_cm-1": 56, "symmetry": "Au (∥ b)", "relative_intensity": 0, "raman_active": false, "kinetic_energy": "Hg 89%"}, {"frequency_cm-1": 65, "symmetry": "Ag", "relative_intensity": null, "raman_active": true, "kinetic_energy": "Hg 96%"}, {"frequency_cm-1": 68, "symmetry": "Bg", "relative_intensity": null, "raman_active": true, "kinetic_energy": "Hg 85%"}, {"frequency_cm-1": 81, "symmetry": "Au (∥ b)", "relative_intensity": 2, "raman_active": false, "kinetic_energy": "Hg 38%, Mo 32%, O 30%", "motion": "shifts MoO₄ groups"}, {"frequency_cm-1": 82, "symmetry": "Bu (⊥ b)", "relative_intensity": 3, "raman_active": false, "kinetic_energy": "Hg 35%, Mo 35%, O 30%", "motion": "shifts MoO₄ groups"}, {"frequency_cm-1": 115, "symmetry": "Bg", "relative_intensity": null, "raman_active": true, "kinetic_energy": "Mo 45%, O 35%, Hg 20%", "motion": "shifts MoO₄ groups"}, {"frequency_cm-1": 129, "symmetry": "Bu (⊥ b)", "relative_intensity": 4, "raman_active": false, "kinetic_energy": "O 68%, Mo 17%, Hg 15%"}, {"frequency_cm-1": 167, "symmetry": "Bg", "relative_intensity": null, "raman_active": true, "kinetic_energy": "O 69%, Mo 30%"}, {"frequency_cm-1": 170, "symmetry": "Ag", "relative_intensity": null, "raman_active": true, "kinetic_energy": "O 86%", "motion": "turns MoO₄ groups"}, {"frequency_cm-1": 173, "symmetry": "Bu (⊥ b)", "relative_intensity": 1, "raman_active": false, "kinetic_energy": "O 77%", "motion": "turns MoO₄ groups"}, {"frequency_cm-1": 178, "symmetry": "Au (∥ b)", "relative_intensity": 0, "raman_active": false, "kinetic_energy": "O 55%, Hg 44%"}, {"frequency_cm-1": 188, "symmetry": "Ag", "relative_intensity": null, "raman_active": true, "kinetic_energy": "Hg 66%, Mo 24%"}, {"frequency_cm-1": 199, "symmetry": "Au (∥ b)", "relative_intensity": 0, "raman_active": false, "kinetic_energy": "Hg 54%, O 42%"}, {"frequency_cm-1": 207, "symmetry": "Bg", "relative_intensity": null, "raman_active": true, "kinetic_energy": "O 81%, Mo 16%", "motion": "turns MoO₄ groups"}, {"frequency_cm-1": 210, "symmetry": "Ag", "relative_intensity": null, "raman_active": true, "kinetic_energy": "Mo 39%, Hg 32%, O 30%"}, {"frequency_cm-1": 268, "symmetry": "Bu (⊥ b)", "relative_intensity": 11, "raman_active": false, "kinetic_energy": "O 70%, Mo 28%", "motion": "bends MoO₄ groups"}, {"frequency_cm-1": 273, "symmetry": "Bg", "relative_intensity": null, "raman_active": true, "kinetic_energy": "O 86%"}, {"frequency_cm-1": 289, "symmetry": "Bu (⊥ b)", "relative_intensity": 0, "raman_active": false, "kinetic_energy": "O 70%, Mo 26%"}, {"frequency_cm-1": 294, "symmetry": "Ag", "relative_intensity": null, "raman_active": true, "kinetic_energy": "O 99%", "motion": "bends MoO₄ groups"}, {"frequency_cm-1": 332, "symmetry": "Bg", "relative_intensity": null, "raman_active": true, "kinetic_energy": "Mo 50%, O 48%", "motion": "bends MoO₄ groups"}, {"frequency_cm-1": 357, "symmetry": "Au (∥ b)", "relative_intensity": 2, "raman_active": false, "kinetic_energy": "O 98%", "motion": "bends MoO₄ groups"}, {"frequency_cm-1": 360, "symmetry": "Ag", "relative_intensity": null, "raman_active": true, "kinetic_energy": "O 93%", "motion": "bends MoO₄ groups"}, {"frequency_cm-1": 364, "symmetry": "Au (∥ b)", "relative_intensity": 4, "raman_active": false, "kinetic_energy": "O 85%", "motion": "bends MoO₄ groups"}, {"frequency_cm-1": 370, "symmetry": "Bu (⊥ b)", "relative_intensity": 9, "raman_active": false, "kinetic_energy": "O 96%", "motion": "bends MoO₄ groups"}, {"frequency_cm-1": 415, "symmetry": "Au (∥ b)", "relative_intensity": 4, "raman_active": false, "kinetic_energy": "O 89%", "motion": "bends MoO₄ groups"}, {"frequency_cm-1": 446, "symmetry": "Bg", "relative_intensity": null, "raman_active": true, "kinetic_energy": "O 97%", "motion": "bends MoO₄ groups"}, {"frequency_cm-1": 479, "symmetry": "Ag", "relative_intensity": null, "raman_active": true, "kinetic_energy": "O 97%", "motion": "bends MoO₄ groups"}, {"frequency_cm-1": 583, "symmetry": "Bu (⊥ b)", "relative_intensity": 100, "raman_active": false, "kinetic_energy": "O 83%, Mo 17%", "motion": "stretches Mo–O antisymmetrically"}, {"frequency_cm-1": 662, "symmetry": "Bg", "relative_intensity": null, "raman_active": true, "kinetic_energy": "O 94%", "motion": "stretches Mo–O antisymmetrically"}, {"frequency_cm-1": 686, "symmetry": "Ag", "relative_intensity": null, "raman_active": true, "kinetic_energy": "O 92%", "motion": "stretches Mo–O"}, {"frequency_cm-1": 691, "symmetry": "Au (∥ b)", "relative_intensity": 18, "raman_active": false, "kinetic_energy": "O 90%", "motion": "stretches Mo–O antisymmetrically"}, {"frequency_cm-1": 796, "symmetry": "Bu (⊥ b)", "relative_intensity": 51, "raman_active": false, "kinetic_energy": "O 80%, Mo 20%", "motion": "stretches Mo–O antisymmetrically"}, {"frequency_cm-1": 817, "symmetry": "Bg", "relative_intensity": null, "raman_active": true, "kinetic_energy": "O 82%, Mo 18%", "motion": "stretches Mo–O antisymmetrically"}, {"frequency_cm-1": 870, "symmetry": "Au (∥ b)", "relative_intensity": 12, "raman_active": false, "kinetic_energy": "O 95%", "motion": "stretches Mo–O"}, {"frequency_cm-1": 891, "symmetry": "Ag", "relative_intensity": null, "raman_active": true, "kinetic_energy": "O 92%", "motion": "stretches Mo–O"}]}, "structure": {"cell": {"a": 8.694, "b": 11.555, "c": 4.885, "beta": 114.48}, "sites": [["Hg", "8f", 0.1403, 0.1075, 0.4822], ["Mo", "4e", 0, 0.6016, 0.25], ["O", "8f", 0.1345, 0.451, 0.1444], ["O", "8f", 0.1433, 0.305, 0.6983]], "relaxed_in": "r²SCAN+rVV10", "starting_structure": "a calculated one from the Materials Project"}, "ground_state": {"method": "r²SCAN+rVV10", "program": "dft", "energy_above_hull_meV_per_atom": 0, "magnetic_order": "none"}, "notes_on_the_results": {"notes": ["The Born charges, as means over directions and each element's atoms, are 1.94 for Hg, 6.37 for Mo and −2.56 for O. A line's dipole needn't follow from the mean Born charges, since their principal values run from 1.37 to 2.87 for Hg, from 4.95 to 7.72 for Mo and from −5.41 to −0.84 for O."]}, "run_times": {"this_property": ["r²SCAN+rVV10 finite-difference Γ-point phonons with their ground state (14 atoms, 72 k-points): 95 s on 16 vCPUs (AMD EPYC).", "r²SCAN DFPT permittivity and Born charges with their ground state (14 atoms, 72 k-points, further k-points of its own for the field's response): 43 s on 16 vCPUs (AMD EPYC).", "Together these used 37 vCPU-minutes."]}}